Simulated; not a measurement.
{"material": "ZrNi₂Ga on AlP(001)", "family": "metallic compounds on III–V and II–VI semiconductors", "design": {"semiconductor": "AlP", "face": "(001)", "contact": "ZrNi2Ga"}, "name": "ZrNi₂Ga on AlP(001)", "semiconductor": "AlP", "semiconductor_face": "(001)", "contact": "ZrNi2Ga", "contact_structure": "relaxed from COD 1522464", "contact_space_group": "Fm-3m", "spin": "none, so any magnetic order is left out", "terminating_element": null, "segregated_element": null, "method": "Periodic cells of alternating semiconductor and contact, each with two interfaces and its own orientation of the contact, which takes the strain. The learned potential PET-MAD chose each cell's endings and arrangement. Our DFT code then relaxed all but the semiconductor's middle in r²SCAN (PAW, 480 eV). A barrier joins r²SCAN's Fermi level to the bulk's HSE06 band edges through the electrostatic potential in that middle, with spin–orbit coupling in the valence edge. It and the interface energy are means of the cell's two interfaces. The interface energy is against the bulk semiconductor and the strained contact, whose strain energy is the learned potential's, at the chemical potentials given, which are in the middle of any range that is left free, and against the pure element for any added atoms. That with no reservoir has each cell at the potentials that favour it least, of those that the two crystals allow. A relaxation has settled once its forces are under 0.12 eV/Å and the next step promises under 0.03 eV, or once they are under 0.35 eV/Å and two steps have gained under 0.03 eV.", "check_against_measurements": {"summary": "This method failed its comparison with measurements on such contacts. Against 47 published barriers of cleanly laid contacts on III–V crystals, nearly all pure metals and two on an antimony-covered face, it was 0.30 eV off (root mean square), and 0.19 eV too low on average. The difference between two contacts on one crystal was 0.22 eV off, which is worse than the 0.17 eV of predicting none, though the difference between two semiconductors under one metal did beat that. These compounds, the ordered alloys and interface energies are unchecked. So these values are this method's, and aren't known to be a real contact's.", "properties": {}}, "notes": ["every interface is clean and at 0 K; the search lets the outer 3 to 4 Å of each crystal mix, which for a reactive metal can take up most or all of the contact, as that may be only 11 Å thick", "the search is short and can miss the lowest arrangement, and the barriers have no image lowering or band bending", "the k-mesh is shifted to leave out the zone's centre, so states at a band's very edge aren't sampled; a negative barrier means that the Fermi level lies in the band, and its size is rough", "VASP supplied the band edges' small steps from the k-mesh to the true extrema, and the spin–orbit shift"], "caution": "Some of these results are doubtful; see the notes after them.", "electron_barrier_eV": 0.53, "hole_barrier_eV": 1.73, "hse06_band_gap_eV": 2.26, "interface_energy_J_per_m2": 0.7, "interface_energy_with_no_reservoir_J_per_m2": 1.41, "values_are": "means over the cells", "cells_without_a_result": 0, "barrier_standard_error_eV": 0.4, "barrier_standard_error_is": "from the difference between a cell's two interfaces", "chemical_potentials_against_the_elements_eV": {"Al": -0.75, "P": -0.75, "Zr": -0.72, "Ni": -0.36, "Ga": -0.72}, "cells": [{"contact_face": "(100)", "contact_strains_percent": [0.9, 0.9], "area_angstrom2": 74.9, "formula": "Al40Ga16Ni38P45Zr18", "electron_barrier_eV": 0.53, "hole_barrier_eV": 1.73, "interface_energy_J_per_m2": 0.7, "rough_electron_barriers_at_the_semiconductors_upper_and_lower_faces_from_the_field_in_its_middle_eV": [0.93, 0.13], "depth_of_the_deepest_atom_whose_bonding_differs_from_the_bulks_angstrom": 4.2, "k_mesh": [4, 4, 1], "largest_force_eV_per_angstrom": 0.04, "relaxation_settled": true, "thickest_mixed_layer_angstrom": 1.9, "contact_atoms": 72, "contact_atoms_over_3.6_angstrom_from_the_semiconductors": 40, "structure_from_the_learned_potential": {"lattice_angstrom": [[3.869, 7.738, 0.0], [-7.738, 3.869, 0.0], [2.601, 0.245, 36.331]], "species": ["Ni", "Ni", "Ni", "Ni", "Ni", "Ni", "Ni", "Ni", "Ga", "Ga", "Ga", "Ga", "Zr", "Zr", "Zr", "Zr", "Ni", "Ni", "Ni", "Ni", "Ni", "Ni", "Ni", "P", "Ni", "P", "P", "P", "P", "Zr", "Ni", "Al", "Al", "Al", "Al", "Al", "P", "P", "P", "P", "P", "Al", "Al", "Al", "Al", "Al", "P", "P", "P", "P", "P", "Al", "Al", "Al", "Al", "Al", "P", "P", "P", "P", "P", "Al", "Al", "Al", "Al", "Al", "P", "P", "P", "P", "P", "Al", "Al", "Al", "Al", "Al", "P", "P", "P", "P", "P", "Al", "Al", "Al", "Al", "Al", "P", "P", "P", "P", "P", "Al", "Al", "Al", "Al", "Al", "P", "P", "P", "P", "P", "Al", "Al", "Al", "Al", "Al", "P", "P", "Zr", "P", "P", "P", "Ni", "Ni", "Ni", "Ni", "Ni", "Zr", "Zr", "Zr", "Ga", "Zr", "Ga", "Ga", "Ga", "Ni", "Ni", "Ni", "Ni", "Ni", "Ni", "Ni", "Ni", "Ga", "Ga", "Ga", "Ga", "Zr", "Zr", "Zr", "Zr", "Ni", "Ni", "Ni", "Ni", "Ni", "Ni", "Ni", "Ni", "Ga", "Ga", "Ga", "Ga", "Zr", "Zr", "Zr", "Zr"], "cartesian_positions_angstrom": [[1.748, 7.196, -14.762], [-7.01, 4.224, -14.757], [-4.11, 5.171, -14.623], [-1.018, 6.179, -14.653], [-2.001, 9.082, -14.784], [-3.123, 2.41, -14.653], [-5.02, 7.652, -14.306], [-0.424, 3.438, -14.309], [-2.829, 7.294, -13.368], [-5.137, 3.138, -13.397], [-1.205, 1.397, -13.336], [0.96, 5.072, -13.176], [-4.133, 10.118, -13.107], [-2.459, 4.346, -12.778], [0.018, 7.974, -12.843], [-6.047, 5.854, -12.747], [-0.312, 3.449, -11.69], [-4.507, 7.829, -11.722], [-1.946, 9.324, -11.501], [-4.731, 3.872, -11.189], [-2.154, 6.854, -11.155], [2.075, 8.785, -11.084], [1.656, 6.158, -11.071], [-0.476, 5.529, -11.041], [-7.181, 3.76, -11.007], [-4.079, 5.869, -10.63], [-3.684, 2.107, -10.595], [-3.986, 9.493, -10.403], [0.136, 1.918, -10.251], [0.003, 7.588, -9.441], [-0.068, 4.523, -9.155], [-1.938, 9.864, -9.141], [-2.217, 5.809, -8.998], [-5.699, 5.731, -8.915], [-1.8, 1.952, -8.87], [2.07, 5.71, -8.747], [-1.936, 3.907, -7.598], [-1.938, 7.824, -7.609], [-5.776, 3.838, -7.518], [1.914, 7.741, -7.462], [-5.811, 7.635, -7.494], [-0.045, 7.736, -6.114], [-3.859, 3.859, -6.147], [-3.851, 7.744, -6.151], [0.037, 0.002, -6.134], [-0.015, 3.882, -6.152], [0.0, 9.673, -4.788], [-3.869, 5.804, -4.788], [-3.869, 9.673, -4.788], [0.0, 1.935, -4.788], [0.0, 5.804, -4.788], [1.935, 5.804, -3.42], [-1.935, 1.935, -3.42], [-1.935, 5.804, -3.42], [-1.935, 9.673, -3.42], [-5.804, 5.804, -3.42], [1.935, 7.738, -2.052], [-1.935, 3.869, -2.052], [-1.935, 7.738, -2.052], [-5.804, 3.869, -2.052], [1.935, 3.869, -2.052], [-3.869, 7.738, -0.684], [0.0, 0.0, -0.684], [0.0, 3.869, -0.684], [0.0, 7.738, -0.684], [-3.869, 3.869, -0.684], [-3.869, 9.673, 0.684], [0.0, 1.935, 0.684], [0.0, 5.804, 0.684], [-3.869, 1.935, 0.684], [-3.869, 5.804, 0.684], [-1.935, 5.804, 2.052], [-1.935, 9.673, 2.052], [-5.804, 5.804, 2.052], [1.935, 5.804, 2.052], [-1.935, 1.935, 2.052], [-1.935, 7.738, 3.42], [-5.804, 3.869, 3.42], [1.935, 3.869, 3.42], [1.935, 7.738, 3.42], [-1.935, 3.869, 3.42], [0.0, 3.869, 4.788], [0.0, 7.738, 4.788], [-3.869, 3.869, 4.788], [-3.869, 7.738, 4.788], [0.0, 0.0, 4.788], [0.001, 5.805, 6.17], [-3.905, 1.923, 6.161], [-3.874, 5.82, 6.168], [-3.844, 9.655, 6.168], [0.006, 1.945, 6.145], [-1.948, 1.935, 7.466], [1.957, 5.751, 7.52], [-1.942, 5.846, 7.542], [-5.814, 5.826, 7.541], [-1.94, 9.649, 7.595], [2.102, 7.736, 8.791], [-2.128, 3.874, 8.849], [-5.785, 3.886, 8.894], [1.898, 3.858, 8.936], [-1.836, 7.724, 8.996], [-0.203, 3.874, 10.054], [0.256, 7.73, 10.158], [-7.67, 3.914, 10.264], [-3.962, 3.909, 10.363], [-2.554, 7.633, 11.276], [0.057, 5.793, 11.562], [-3.933, 9.648, 11.636], [-5.644, 7.742, 11.559], [-3.739, 1.915, 11.614], [0.152, 2.015, 11.686], [-3.933, 5.696, 11.965], [-1.81, 1.234, 12.218], [-1.88, 9.697, 12.385], [-1.809, 5.79, 12.68], [-7.466, 3.827, 12.772], [1.843, 6.422, 12.725], [-0.383, 7.759, 13.718], [-2.473, 3.482, 13.823], [-6.025, 5.697, 13.965], [0.738, 4.561, 14.138], [-4.111, 9.446, 14.381], [-5.245, 2.789, 14.489], [2.518, 8.43, 14.418], [-3.106, 6.546, 14.486], [-1.239, 5.309, 15.379], [1.234, 6.644, 15.386], [-0.38, 2.666, 15.636], [-7.031, 3.973, 15.569], [-3.286, 1.639, 15.73], [-4.138, 4.624, 15.73], [-2.132, 8.427, 15.828], [-4.914, 7.373, 15.818], [-4.182, 9.373, 17.275], [-0.3, 7.414, 17.143], [-6.158, 5.597, 17.14], [-2.24, 3.563, 17.036], [-5.184, 2.726, 17.287], [-1.284, 0.636, 17.245], [-3.069, 6.416, 17.365], [0.745, 4.612, 17.051], [-7.243, 3.411, 18.865], [-3.287, 1.45, 18.716], [-5.138, 7.367, 18.608], [-1.063, 5.341, 18.622], [-4.414, 4.699, 18.772], [-0.331, 2.802, 18.55], [-2.236, 8.566, 18.615], [1.585, 6.431, 18.833], [-3.414, 6.412, 20.349], [0.573, 4.533, 20.309], [-5.243, 2.549, 20.236], [-1.407, 0.634, 20.254], [-0.525, 7.343, 20.161], [-4.223, 9.2, 20.292], [-2.39, 3.574, 20.012], [-6.322, 5.563, 20.147]]}, "structure_relaxed_in_r2scan": {"lattice_angstrom": [[3.869, 7.738, 0.0], [-7.738, 3.869, 0.0], [2.58, 0.402, 36.267]], "species": ["Ni", "Ni", "Ni", "Ni", "Ni", "Ni", "Ni", "Ni", "Ga", "Ga", "Ga", "Ga", "Zr", "Zr", "Zr", "Zr", "Ni", "Ni", "Ni", "Ni", "Ni", "Ni", "Ni", "P", "Ni", "P", "P", "P", "P", "Zr", "Ni", "Al", "Al", "Al", "Al", "Al", "P", "P", "P", "P", "P", "Al", "Al", "Al", "Al", "Al", "P", "P", "P", "P", "P", "Al", "Al", "Al", "Al", "Al", "P", "P", "P", "P", "P", "Al", "Al", "Al", "Al", "Al", "P", "P", "P", "P", "P", "Al", "Al", "Al", "Al", "Al", "P", "P", "P", "P", "P", "Al", "Al", "Al", "Al", "Al", "P", "P", "P", "P", "P", "Al", "Al", "Al", "Al", "Al", "P", "P", "P", "P", "P", "Al", "Al", "Al", "Al", "Al", "P", "P", "Zr", "P", "P", "P", "Ni", "Ni", "Ni", "Ni", "Ni", "Zr", "Zr", "Zr", "Ga", "Zr", "Ga", "Ga", "Ga", "Ni", "Ni", "Ni", "Ni", "Ni", "Ni", "Ni", "Ni", "Ga", "Ga", "Ga", "Ga", "Zr", "Zr", "Zr", "Zr", "Ni", "Ni", "Ni", "Ni", "Ni", "Ni", "Ni", "Ni", "Ga", "Ga", "Ga", "Ga", "Zr", "Zr", "Zr", "Zr"], "cartesian_positions_angstrom": [[1.833, 7.21, -14.752], [-7.028, 4.195, -14.736], [-4.091, 5.181, -14.61], [-1.06, 6.085, -14.547], [-1.936, 9.004, -14.745], [-3.128, 2.361, -14.654], [-4.965, 7.714, -14.379], [-0.428, 3.468, -14.273], [-2.864, 7.247, -13.331], [-5.132, 3.121, -13.365], [-1.19, 1.401, -13.319], [1.032, 5.036, -13.152], [-4.08, 10.096, -13.108], [-2.482, 4.283, -12.709], [0.024, 7.971, -12.857], [-6.013, 5.866, -12.795], [-0.283, 3.425, -11.688], [-4.546, 7.851, -11.716], [-1.944, 9.311, -11.44], [-4.798, 3.904, -11.143], [-2.084, 6.779, -11.179], [2.035, 8.84, -11.073], [1.674, 6.255, -11.099], [-0.397, 5.497, -11.0], [-7.23, 3.772, -11.014], [-4.05, 5.901, -10.655], [-3.71, 2.149, -10.585], [-4.012, 9.521, -10.408], [0.128, 1.915, -10.212], [-0.013, 7.635, -9.454], [-0.215, 4.485, -9.099], [-1.96, 9.944, -9.141], [-2.226, 5.852, -8.972], [-5.676, 5.713, -8.944], [-1.814, 1.929, -8.84], [1.975, 5.667, -8.804], [-1.944, 3.897, -7.59], [-1.957, 7.862, -7.613], [-5.783, 3.867, -7.491], [1.904, 7.7, -7.468], [-5.789, 7.619, -7.506], [-0.057, 7.737, -6.124], [-3.854, 3.862, -6.15], [-3.858, 7.747, -6.156], [0.023, -0.001, -6.138], [-0.005, 3.877, -6.172], [0.0, 9.673, -4.788], [-3.869, 5.804, -4.788], [-3.869, 9.673, -4.788], [0.0, 1.935, -4.788], [0.0, 5.804, -4.788], [1.935, 5.804, -3.42], [-1.935, 1.935, -3.42], [-1.935, 5.804, -3.42], [-1.935, 9.673, -3.42], [-5.804, 5.804, -3.42], [1.935, 7.738, -2.052], [-1.935, 3.869, -2.052], [-1.935, 7.738, -2.052], [-5.804, 3.869, -2.052], [1.935, 3.869, -2.052], [-3.869, 7.738, -0.684], [0.0, 0.0, -0.684], [0.0, 3.869, -0.684], [0.0, 7.738, -0.684], [-3.869, 3.869, -0.684], [-3.869, 9.673, 0.684], [0.0, 1.935, 0.684], [0.0, 5.804, 0.684], [-3.869, 1.935, 0.684], [-3.869, 5.804, 0.684], [-1.935, 5.804, 2.052], [-1.935, 9.673, 2.052], [-5.804, 5.804, 2.052], [1.935, 5.804, 2.052], [-1.935, 1.935, 2.052], [-1.935, 7.738, 3.42], [-5.804, 3.869, 3.42], [1.935, 3.869, 3.42], [1.935, 7.738, 3.42], [-1.935, 3.869, 3.42], [0.0, 3.869, 4.788], [0.0, 7.738, 4.788], [-3.869, 3.869, 4.788], [-3.869, 7.738, 4.788], [0.0, 0.0, 4.788], [0.006, 5.801, 6.16], [-3.898, 1.925, 6.151], [-3.88, 5.817, 6.164], [-3.836, 9.657, 6.155], [0.008, 1.945, 6.142], [-1.945, 1.939, 7.472], [1.965, 5.749, 7.514], [-1.938, 5.833, 7.534], [-5.817, 5.837, 7.556], [-1.93, 9.648, 7.589], [2.116, 7.73, 8.777], [-2.131, 3.874, 8.853], [-5.77, 3.883, 8.89], [1.888, 3.874, 8.93], [-1.825, 7.711, 8.966], [-0.206, 3.876, 10.064], [0.252, 7.72, 10.12], [-7.662, 3.92, 10.249], [-3.959, 3.899, 10.384], [-2.571, 7.615, 11.228], [0.069, 5.808, 11.548], [-3.928, 9.651, 11.616], [-5.625, 7.736, 11.595], [-3.718, 1.878, 11.584], [0.198, 2.018, 11.644], [-3.933, 5.725, 11.984], [-1.763, 1.314, 12.236], [-1.865, 9.629, 12.348], [-1.814, 5.705, 12.629], [-7.465, 3.813, 12.735], [1.836, 6.428, 12.755], [-0.364, 7.73, 13.762], [-2.44, 3.388, 13.89], [-6.095, 5.7, 13.962], [0.773, 4.551, 14.16], [-4.066, 9.421, 14.332], [-5.259, 2.845, 14.426], [2.503, 8.353, 14.401], [-3.12, 6.474, 14.43], [-1.244, 5.262, 15.376], [1.38, 6.525, 15.489], [-0.442, 2.652, 15.608], [-7.084, 3.914, 15.633], [-3.334, 1.596, 15.737], [-4.202, 4.637, 15.754], [-2.065, 8.391, 15.715], [-4.91, 7.401, 15.762], [-4.221, 9.471, 17.19], [-0.3, 7.416, 17.141], [-6.187, 5.628, 17.127], [-2.312, 3.585, 17.064], [-5.214, 2.681, 17.243], [-1.319, 0.7, 17.233], [-3.055, 6.458, 17.279], [0.688, 4.554, 17.078], [-7.176, 3.579, 18.747], [-3.272, 1.582, 18.688], [-5.045, 7.478, 18.543], [-1.115, 5.418, 18.616], [-4.423, 4.725, 18.667], [-0.478, 2.79, 18.642], [-2.387, 8.566, 18.701], [1.524, 6.473, 18.69], [-3.39, 6.554, 20.254], [0.546, 4.628, 20.266], [-5.269, 2.614, 20.198], [-1.392, 0.711, 20.204], [-0.477, 7.443, 20.118], [-4.297, 9.388, 20.252], [-2.447, 3.688, 20.037], [-6.293, 5.714, 20.095]]}}], "notes_on_the_results": {"notes": ["in cell 1 the two interfaces together are rich in the semiconductor's anions, as the search could choose among a face's endings and add atoms; a real contact with fewer to draw on could have another barrier", "in its cell the two crystals have mixed, so the interface isn't abrupt: the barrier there is that of the mixed layer found, and not of the contact's own crystal and face, and the interface energy includes the heat of that reaction, as far as this thin cell and short search let it go", "the search could add or remove atoms at the chemical potentials given, as if from a reservoir, and the interface energy includes what that gained; had the two crystals been their only source, with pure elements left over, the same cells would give 1.41 J/m², or less if those elements reacted in turn"]}, "run_times": ["structure search with the learned potential PET-MAD (157 atoms): 725 s on 16 vCPUs (AMD EPYC).", "r²SCAN relaxation in our DFT code (157 atoms): 309 s on 16 vCPUs (AMD EPYC).", "r²SCAN single point in our DFT code (157 atoms): 1,410 s on 16 vCPUs (AMD EPYC)."]}